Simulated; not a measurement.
{"formula": "W2CoB2", "space_group": "Immm", "property": "optical response and colour of a metal", "method": {"name": "r²SCAN", "program": "dft", "known_error": "In our tests on 21 metals, its reflectance near 633 nm missed the measured one by 4 percentage points in the median, but by 19 to 28 in copper, TiN and AuAl₂, and in an earlier test by 38 in VN."}, "notes": ["The spectrum is that of independent particles, without local fields or spin–orbit coupling. The free electrons' damping isn't calculated, but taken as 0.1 eV. The transitions between bands are smeared by 0.1 eV, and their lifetimes, which would smooth peaks and dips, are left out.", "A reflectance is a flat surface's at normal incidence, and the colour is that of its mirror reflection in daylight. They and ε are means over polarisations. The film is free-standing and has that mean ε, and the sunlight is AM1.5G. The sphere is far smaller than the wavelength, and a value for a range is a mean over photon energy.", "The lowest plasmon is taken as the first energy at which ε₁ rises through zero with an ε₂ under 2, or under 5 if that zero is sharp."], "structure": {"cell": {"a": 3.168, "b": 4.54, "c": 7.063}, "sites": [["W", "4i", 0, 0, 0.2989], ["Co", "2b", 0, 0.5, 0.5], ["B", "4g", 0, 0.2927, 0]], "relaxed_in": "r²SCAN", "starting_structure": "a measured one from the Crystallography Open Database"}, "values": {"unscreened_plasma_energy_of_free_electrons_eV": 4.45, "least_unscreened_plasma_energy_over_polarisations_eV": 3.75, "polarisation_of_plasmon_and_onset": "along b", "lowest_plasmon_eV": null, "interband_onset_eV": null, "reflectance_percent": {"450 nm": 51, "550 nm": 54, "633 nm": 54, "650 nm": 54}, "permittivity_at_633_nm": {"ε1": 6.1, "ε2": 25}, "interband_ε2": {"0.5 eV": 46, "0.75 eV": 45, "1 eV": 37, "1.25 eV": 31, "1.5 eV": 25, "2 eV": 25, "3 eV": 17, "5 eV": 14}, "colour_CIELAB": {"L*": 78, "a*": 0, "b*": 3, "C*": 3}, "sunlight_absorbed_by_an_opaque_piece_percent": 43, "daylight_through_a_10_nm_film_percent": 19, "width_of_hyperbolic_range_eV": 0.0, "absorption_of_a_small_sphere_in_water_um2_per_um3": {"400 to 700 nm": 11, "700 to 1350 nm": 4.6}, "mean_interband_ε2_from_800_to_2500_nm": 37}, "ground_state": {"method": "r²SCAN", "program": "dft", "energy_above_hull_meV_per_atom": 0, "magnetic_order": "none"}, "notes_on_the_results": {"notes": ["The free electrons' plasma energy is 4.45 eV (4.3 along a, 5.2 along b and 3.8 along c). The plasmon is given for light polarised along b, where the crystal conducts best. That polarisation's ε₁ first rises through zero at 1.23 eV, but with an ε₂ of 31 that is too damped to count as a plasmon. That polarisation has no plasmon up to 24 eV.", "For light polarised along b, the ε₂ of the transitions between bands is already over 1 at 0.3 eV, the lowest energy that is looked at, so no onset is given.", "At 633 nm, depending on the polarisation, it reflects 50% along a, 59% along b and 54% along c, a contrast of 9 points.", "The absorption of a small sphere of it in water has no strong, clear peak between 0.5 and 5 eV, but rises to 36 μm² per μm³ by 5 eV. The sphere's plasmon needs ε₁ near −3.5 and a small ε₂.", "From 4.39 eV to 6.01 eV, ε₁ is negative for one polarisation and positive for another, and that is the widest of several such stretches. But to count as hyperbolic it has to be larger in size than ε₂ in both, and no such range is 0.05 eV wide. Within that stretch it comes nearest at 5.12 eV, where ε is −4.2 + 15i along a, 2.2 + 14i along b and 0.71 + 11i along c."]}, "run_times": {"this_property": ["r²SCAN single point with independent-particle optics (5 atoms, 1,080 k-points, 33 empty bands): 4.7 min on 4 vCPUs (Intel Xeon)."]}}